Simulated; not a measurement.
{"formula": "POCl2F", "space_group": "P2_1/c", "property": "electric field gradients and quadrupole couplings", "method": {"name": "r²SCAN+rVV10", "program": "dft", "known_error": "In our tests on 74 crystals, 83 quadrupole couplings of various elements lay typically 10% from the measured ones, and within 25% four times in five, though small ones can be far off."}, "notes": ["The gradients are for atoms at rest. Vzz is the tensor's principal value of largest size. A coupling is the size of eQVzz/h, for the isotope's tabulated quadrupole moment Q (Stone, IAEA, INDC(NDS)-0833, 2021). A site's number counts its element's sites in the structure's order.", "The remaining notes are on the crystal's structure and ground state.", "In a crystal of molecules, the gap in r²SCAN+rVV10 was typically 35 to 45% narrower than by G₀W₀ in our tests."], "values": {"sites": {"P": {"Vzz_1e21_V_per_m2": -6.95, "asymmetry": 0.22}, "O": {"Vzz_1e21_V_per_m2": 7.19, "asymmetry": 0.1, "isotope": "17O", "quadrupole_coupling_size_MHz": 4.45, "highest_NQR_line_MHz": 1.33}, "Cl1": {"Vzz_1e21_V_per_m2": 29.4, "asymmetry": 0.04, "Vzz_axis": "towards a neighbouring P", "isotope": "35Cl", "quadrupole_coupling_size_MHz": 58.0, "highest_NQR_line_MHz": 29.0}, "Cl2": {"Vzz_1e21_V_per_m2": 29.0, "asymmetry": 0.06, "Vzz_axis": "towards a neighbouring P", "isotope": "35Cl", "quadrupole_coupling_size_MHz": 57.2, "highest_NQR_line_MHz": 28.6}, "F": {"Vzz_1e21_V_per_m2": 17.5, "asymmetry": 0.06}}}, "structure": {"cell": {"a": 9.22, "b": 5.54, "c": 8.951, "beta": 115.46}, "sites": [["P", "4e", 0.2214, 0.1399, 0.0564], ["O", "4e", 0.2075, 0.0389, 0.1998], ["Cl", "4e", 0.1997, 0.5975, 0.3833], ["Cl", "4e", 0.4245, 0.1823, 0.608], ["F", "4e", 0.0931, 0.1688, 0.463]], "relaxed_in": "r²SCAN+rVV10", "starting_structure": "a calculated one from the Materials Project"}, "ground_state": {"method": "r²SCAN+rVV10", "program": "dft", "energy_above_hull_meV_per_atom": 11, "magnetic_order": "none"}, "notes_on_the_results": {"notes": ["By Löwdin's projections, Cl1's p orbital along the axis of Vzz holds 1.40 electrons, and the two across it 1.91 each on average; Cl2's p orbital along the axis of Vzz holds 1.42 electrons, and the two across it 1.91 each on average. These counts move charge from anions to cations, so they compare only between sites with like neighbours, and to about 0.03 electron. In our tests such counts followed large changes of a gradient, but not always those of about 10%."]}, "run_times": {"this_property": ["r²SCAN+rVV10 single point with electric field gradients (20 atoms, 96 k-points): 14 s on 16 vCPUs (AMD EPYC).", "r²SCAN+rVV10 single point (20 atoms, 96 k-points): 20 s on 16 vCPUs (AMD EPYC).", "Together these used 9.1 vCPU-minutes."]}}